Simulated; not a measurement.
{"material": "amorphous SiO₂/largely crystalline HfO₂ with an oxide layer of 75% Zr and 25% Mg", "family": "dipole layers between amorphous silica and largely crystalline hafnia", "design": {"dopant": "Mg", "codopant": "Zr", "share": 75}, "added_cations_1e14_per_cm2": {"Mg": 1.81, "Zr": 5.44}, "method": "Learned potentials made this structure. NEP89 quenched the two films, and PET-MAD relaxed them, and then, with every mass set to 25 u, melted the middle of the stack at 5000 K, held it at 3200 K for 4.5 ps, cooled it to 1400 K in 9 ps and then to 100 K, and relaxed it. r²SCAN at 500 eV (PAW, Γ point, dipole correction) then relaxed it for up to 12 steps, towards 0.12 eV/Å. Atoms tagged 0 stayed where the potentials put them, and those tagged 2 moved as one body. The undoped stacks' and crystalline oxides' values were calculated beforehand in the DFT code, with the same PAW files. A threshold shift is the vacuum step of a blank, which is the same stack with a layer of HfO₂, less this stack's.", "check_against_measurements": "This method missed its check: for six elements, differences between mean shifts were 0.32 V off, where 0.25 was allowed and predicting no change gives 0.44. That supports a large change's direction, and not its size. The other quantities are unchecked. No measured shift was compared for Zr.", "limits": "There is no silicon channel, gate metal or fixed charge, and the layer was put at the interface by hand. The potentials have no explicit long-range electrostatics. PET-MAD's energies favour large dipoles more than r²SCAN's do, so it probably exaggerates differences between layers. The slab's free faces can set its gap. The melt's height is fixed by an assumed volume for each oxide, which the added thickness mostly repeats.", "note": "This is one small glass. Its step scatters from glass to glass by 0.6 to 1.2 V, depending on the layer, so only the mean of many is a prediction. A state's shares are as the DFT code divides it among the atoms, and another division would give other shares.", "zero_of_the_shifts": "The blank only adds HfO₂ to HfO₂, which should shift nothing, yet its vacuum step lies 0.26 ± 0.05 V from that of the stack with no layer, for an unknown cause. So the zero of these shifts is unsure by about that much, and those from the blank were mostly more negative than the measured ones. This layer's mean shift is negative from the blank and positive from the stack with no layer, so the calculation doesn't show which way it moves a threshold.", "threshold_shift_of_all_cells_V": {"mean": -0.092, "standard_error": 0.061, "cells": 128, "mean_from_the_stack_with_no_layer": 0.173}, "r2SCAN": {"vacuum_step_hafnia_less_silica_eV": -1.255, "slab_gap_eV": 4.032, "highest_filled_state_shares": {"O": 0.95, "Si": 0.0, "Hf": 0.04, "Zr": 0.0, "Mg": 0.0}, "lowest_empty_state_shares": {"O": 0.35, "Si": 0.01, "Hf": 0.11, "Zr": 0.53, "Mg": 0.0}, "threshold_shift_V": -0.689, "largest_force_left_eV_per_angstrom": 0.172, "dopants": {"Mg": {"effective_coordination_number": 4.3, "oxygen_bond_angstrom": 1.987, "share_of_its_oxygens_on_Si": 0.44, "share_of_its_oxygens_on_Hf": 0.56}, "Zr": {"effective_coordination_number": 5.07, "oxygen_bond_angstrom": 2.072, "share_of_its_oxygens_on_Si": 0.52, "share_of_its_oxygens_on_Hf": 0.52}}, "Si_O_Si_bridges": 40, "oxygens_on_one_Si": 16, "O_O_bonds": 0}, "structure_from_the_learned_potentials": {"cell_angstrom": [10.5, 10.5, 29.0], "elements": "O O O O O Si Si O Si Si Si Si O O O O O O Si O O O Si O Si Si O Si Si O O O O O O Si O O O O Si O O O O Si Si Si O O O Si Si Si O O O O O O O Si O O O Si O O Si Si O O Hf Hf O Hf Hf O Hf O O O O O Hf O O O O Hf O O Hf Hf Hf Hf Hf O Hf O O Hf Hf O O O O O O O O Hf O O Hf O Hf O O O O O Hf O O Hf O O O O O Hf O O O O Hf O Hf O O O Hf O Zr O O O O O Zr O Mg O Zr Zr O O O O Zr O O Zr Mg O", "tags": "1110001010101101001111000100110001011100111010110101001111011100011100002121211222111211111221211111222121112222222222212111111221222111211212221111111111111111111111", "positions_angstrom": [[7.467, 0.783, 9.752], [1.157, 7.905, 9.564], [6.678, 7.735, 14.834], [3.056, 2.138, 5.32], [9.836, 2.84, 7.612], [6.588, 8.017, 8.569], [9.378, 8.229, 11.318], [6.633, 6.939, 7.365], [2.701, 8.235, 9.307], [5.746, 5.693, 6.877], [6.039, 6.327, 14.321], [9.728, 3.36, 6.058], [9.378, 9.546, 10.393], [4.397, 2.367, 13.335], [7.892, 8.933, 8.415], [1.862, 1.652, 11.963], [4.562, 0.267, 6.487], [6.863, 2.815, 7.553], [6.492, 7.519, 11.724], [2.552, 4.261, 13.166], [6.245, 6.198, 12.696], [6.394, 7.388, 10.092], [1.737, 2.535, 6.153], [1.404, 1.349, 7.23], [3.181, 6.99, 6.733], [0.543, 6.444, 9.928], [0.522, 5.616, 8.562], [4.098, 9.515, 7.354], [0.495, 2.004, 11.328], [5.205, 0.05, 14.361], [2.936, 9.624, 8.505], [5.341, 8.984, 8.243], [10.031, 4.957, 6.183], [0.156, 3.617, 12.03], [1.696, 6.51, 6.332], [3.257, 3.167, 14.145], [3.376, 8.298, 10.758], [9.713, 1.276, 12.018], [3.284, 7.019, 8.367], [5.412, 4.876, 8.238], [4.942, 0.883, 13.016], [0.458, 1.886, 9.722], [4.489, 6.64, 14.841], [1.871, 3.975, 6.922], [2.912, 8.361, 13.448], [6.883, 3.196, 5.958], [10.071, 0.256, 15.255], [1.199, 4.867, 12.463], [3.531, 8.483, 6.231], [2.255, 2.1, 14.851], [0.426, 2.668, 5.198], [3.782, 8.866, 12.183], [5.512, 3.273, 8.353], [0.095, 1.511, 8.185], [9.566, 6.818, 10.484], [7.947, 8.107, 12.072], [1.44, 5.66, 11.057], [8.634, 10.093, 15.24], [6.562, 4.777, 5.828], [6.08, 0.973, 11.901], [7.676, 2.96, 11.423], [8.522, 10.192, 9.201], [9.449, 0.382, 8.087], [4.343, 6.039, 6.153], [8.344, 2.953, 5.35], [6.732, 1.871, 10.708], [5.606, 2.677, 9.846], [5.357, 8.523, 12.33], [0.892, 5.282, 7.023], [4.426, 1.811, 6.111], [4.299, 2.592, 7.534], [5.72, 2.302, 5.263], [7.416, 1.867, 23.372], [9.761, 0.536, 18.73], [2.163, 0.723, 23.792], [0.455, 7.428, 19.789], [3.915, 1.873, 23.372], [5.639, 4.573, 20.214], [6.182, 0.322, 18.21], [2.16, 5.977, 23.8], [0.412, 3.126, 21.793], [9.163, 8.416, 23.741], [0.158, 5.7, 18.514], [10.112, 2.764, 17.972], [3.071, 1.269, 19.666], [5.667, 0.723, 23.795], [3.978, 3.907, 15.443], [3.068, 9.326, 16.27], [2.396, 9.956, 20.092], [8.011, 8.446, 16.189], [8.511, 6.766, 17.238], [0.41, 5.652, 21.985], [3.91, 7.127, 23.37], [2.778, 8.869, 18.244], [9.163, 9.784, 22.263], [4.363, 2.923, 17.305], [7.511, 8.38, 19.704], [9.024, 4.136, 20.158], [7.034, 3.161, 19.688], [7.907, 1.441, 18.942], [9.16, 5.975, 23.802], [0.412, 1.87, 23.373], [5.664, 9.788, 22.267], [0.724, 8.749, 18.364], [5.662, 5.979, 23.799], [1.64, 6.976, 15.892], [4.166, 4.779, 17.925], [2.178, 4.358, 20.162], [7.415, 0.402, 21.974], [5.662, 3.165, 23.747], [9.164, 3.161, 23.755], [2.162, 9.79, 22.263], [2.159, 8.418, 23.735], [0.412, 8.378, 21.782], [7.413, 7.124, 23.372], [0.412, 0.405, 21.977], [9.162, 4.534, 22.28], [7.422, 3.124, 21.794], [5.659, 8.419, 23.741], [1.525, 4.527, 16.397], [3.913, 8.379, 21.783], [5.984, 7.116, 19.432], [0.459, 3.567, 19.652], [2.498, 7.189, 19.696], [5.182, 2.134, 19.16], [7.471, 3.58, 16.032], [9.454, 4.194, 15.792], [7.417, 8.374, 21.785], [3.912, 5.651, 21.986], [8.103, 9.54, 17.996], [3.916, 0.405, 21.979], [5.663, 4.539, 22.277], [2.164, 3.164, 23.747], [5.998, 9.33, 16.782], [8.982, 7.047, 20.021], [6.104, 9.877, 19.983], [0.411, 7.126, 23.369], [9.735, 7.625, 15.247], [4.305, 6.096, 19.52], [9.161, 0.718, 23.793], [9.253, 9.75, 20.196], [7.415, 5.651, 21.986], [2.16, 4.537, 22.276], [3.914, 3.127, 21.79], [4.688, 8.889, 15.34], [0.913, 1.536, 19.665], [10.099, 1.81, 14.692], [0.092, 8.365, 12.337], [6.623, 5.086, 15.139], [0.066, 0.538, 16.804], [0.898, 7.874, 14.053], [0.737, 9.952, 14.471], [1.99, 0.598, 13.511], [2.612, 2.24, 17.862], [3.228, 5.81, 16.285], [8.843, 2.739, 13.004], [7.364, 4.186, 18.026], [3.889, 7.217, 17.644], [7.514, 2.526, 14.374], [6.105, 2.065, 16.739], [0.645, 2.735, 16.279], [4.056, 0.057, 18.352], [0.549, 5.84, 13.559], [10.337, 5.99, 16.432], [8.556, 5.584, 18.815], [3.687, 10.495, 12.362]]}, "structure_after_r2SCAN": {"cell_angstrom": [10.5, 10.5, 29.0], "elements": "O O O O O Si Si O Si Si Si Si O O O O O O Si O O O Si O Si Si O Si Si O O O O O O Si O O O O Si O O O O Si Si Si O O O Si Si Si O O O O O O O Si O O O Si O O Si Si O O Hf Hf O Hf Hf O Hf O O O O O Hf O O O O Hf O O Hf Hf Hf Hf Hf O Hf O O Hf Hf O O O O O O O O Hf O O Hf O Hf O O O O O Hf O O Hf O O O O O Hf O O O O Hf O Hf O O O Hf O Zr O O O O O Zr O Mg O Zr Zr O O O O Zr O O Zr Mg O", "tags": "1110001010101101001111000100110001011100111010110101001111011100011100002121211222111211111221211111222121112222222222212111111221222111211212221111111111111111111111", "positions_angstrom": [[7.436, 0.781, 9.672], [1.155, 7.926, 9.552], [6.71, 7.801, 14.706], [3.056, 2.138, 5.32], [9.836, 2.84, 7.612], [6.588, 8.017, 8.569], [9.39, 8.241, 11.266], [6.633, 6.939, 7.365], [2.701, 8.233, 9.295], [5.746, 5.693, 6.877], [6.048, 6.394, 14.224], [9.728, 3.36, 6.058], [9.376, 9.574, 10.375], [4.438, 2.544, 12.996], [7.892, 8.933, 8.415], [1.89, 1.29, 12.017], [4.562, 0.267, 6.487], [6.863, 2.815, 7.553], [6.539, 7.512, 11.694], [2.614, 4.362, 13.049], [6.324, 6.169, 12.621], [6.404, 7.384, 10.076], [1.737, 2.535, 6.153], [1.404, 1.349, 7.23], [3.181, 6.99, 6.733], [0.526, 6.47, 9.902], [0.522, 5.616, 8.562], [4.098, 9.515, 7.354], [0.602, 1.833, 11.349], [4.991, 0.276, 14.086], [2.936, 9.624, 8.505], [5.341, 8.984, 8.243], [10.031, 4.957, 6.183], [0.327, 3.505, 12.022], [1.696, 6.51, 6.332], [3.358, 3.25, 13.956], [3.438, 8.256, 10.714], [9.719, 1.226, 11.968], [3.284, 7.019, 8.367], [5.412, 4.876, 8.238], [5.1, 1.1, 12.704], [0.537, 1.826, 9.724], [4.47, 6.777, 14.577], [1.871, 3.975, 6.922], [2.989, 8.989, 13.26], [6.883, 3.196, 5.958], [10.094, 0.39, 15.109], [1.21, 4.887, 12.419], [3.531, 8.483, 6.231], [2.406, 2.173, 14.72], [0.426, 2.668, 5.198], [3.953, 9.124, 11.939], [5.512, 3.273, 8.353], [0.095, 1.511, 8.185], [9.536, 6.836, 10.42], [7.979, 8.127, 12.048], [1.412, 5.675, 11.014], [8.654, 10.231, 15.074], [6.562, 4.777, 5.828], [6.535, 1.324, 12.016], [7.982, 3.157, 11.016], [8.516, 10.195, 9.18], [9.449, 0.382, 8.087], [4.343, 6.039, 6.153], [8.344, 2.953, 5.35], [6.926, 2.022, 10.58], [5.638, 2.705, 9.855], [5.408, 8.502, 12.337], [0.892, 5.282, 7.023], [4.426, 1.811, 6.111], [4.299, 2.592, 7.534], [5.72, 2.302, 5.263], [7.539, 2.058, 23.169], [9.861, 0.745, 18.561], [2.286, 0.915, 23.588], [0.604, 7.522, 19.614], [4.038, 2.065, 23.169], [5.752, 4.727, 20.01], [6.277, 0.45, 17.989], [2.283, 6.168, 23.596], [0.535, 3.318, 21.59], [9.286, 8.608, 23.538], [0.272, 5.809, 18.33], [10.221, 2.885, 17.799], [3.177, 1.409, 19.44], [5.79, 0.914, 23.592], [4.096, 4.007, 15.224], [3.157, 9.423, 16.044], [2.517, 10.106, 19.869], [8.064, 8.564, 16.017], [8.618, 6.899, 17.043], [0.533, 5.843, 21.782], [4.034, 7.318, 23.166], [2.899, 8.982, 18.043], [9.286, 9.976, 22.06], [4.458, 3.015, 17.072], [7.62, 8.534, 19.522], [9.144, 4.296, 19.965], [7.124, 3.297, 19.504], [7.997, 1.596, 18.721], [9.284, 6.166, 23.599], [0.535, 2.061, 23.169], [5.787, 9.979, 22.063], [0.87, 8.803, 18.162], [5.786, 6.17, 23.596], [1.749, 7.085, 15.692], [4.273, 4.863, 17.706], [2.3, 4.551, 19.954], [7.538, 0.593, 21.771], [5.785, 3.356, 23.543], [9.287, 3.353, 23.552], [2.285, 9.982, 22.06], [2.282, 8.609, 23.532], [0.535, 8.569, 21.579], [7.536, 7.315, 23.168], [0.535, 0.596, 21.774], [9.285, 4.725, 22.077], [7.545, 3.316, 21.59], [5.782, 8.611, 23.538], [1.633, 4.634, 16.219], [4.036, 8.57, 21.58], [6.106, 7.258, 19.21], [0.582, 3.75, 19.458], [2.649, 7.327, 19.505], [5.264, 2.28, 18.951], [7.587, 3.725, 15.892], [9.537, 4.347, 15.672], [7.54, 8.565, 21.582], [4.035, 5.842, 21.783], [8.145, 9.655, 17.807], [4.039, 0.596, 21.776], [5.786, 4.73, 22.074], [2.288, 3.356, 23.544], [6.072, 9.54, 16.481], [9.112, 7.216, 19.818], [6.201, 10.036, 19.783], [0.534, 7.317, 23.166], [9.82, 7.769, 15.067], [4.434, 6.211, 19.283], [9.284, 0.91, 23.59], [9.351, 9.945, 19.996], [7.538, 5.842, 21.782], [2.283, 4.729, 22.072], [4.038, 3.318, 21.587], [4.756, 9.034, 15.061], [1.047, 1.711, 19.491], [10.137, 1.948, 14.588], [0.153, 8.349, 12.222], [6.58, 5.217, 15.154], [0.117, 0.64, 16.656], [0.973, 8.018, 13.948], [0.752, 10.034, 14.384], [2.306, 0.455, 13.672], [2.683, 2.361, 17.623], [3.324, 5.897, 16.088], [8.871, 2.785, 12.776], [7.477, 4.328, 17.872], [3.996, 7.312, 17.423], [7.566, 2.797, 14.17], [6.227, 2.183, 16.546], [0.777, 2.835, 16.123], [4.155, 0.207, 18.095], [0.564, 5.869, 13.511], [10.428, 6.108, 16.236], [8.654, 5.741, 18.636], [4.226, 10.692, 11.645]]}, "run_times": ["melt and quench of 2 cells with the learned potential PET-MAD, 64 runs (166 atoms): 2,265 to 5,915 s each on 4 vCPUs (AMD EPYC, Intel Xeon).", "r²SCAN relaxation, 128 runs (166 atoms): 116 to 1,186 s each on 16 vCPUs (AMD EPYC, Intel Xeon).", "HSE06 single point, 4 runs (166 atoms): 663 to 795 s each on 16 vCPUs (AMD EPYC, Intel Xeon)."]}